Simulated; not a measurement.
{"formula": "KClO4", "space_group": "F-43m", "property": "refractive index and optical absorption", "method": {"name": "r²SCAN by independent particles, moved to HSE06's gap, without excitons, local fields, phonons or spin–orbit coupling", "program": "dft", "known_error": "In our tests on 54 crystals with direct gaps over 1.2 eV, it missed the refractive index measured below the gap by 3% on average, while Abbe numbers were about a quarter too high, and absorption near the edge was often only half the measured."}, "notes": ["The onsets share the error of HSE06's gap. In our tests on 19 crystals other than halides to which it gave over 6 eV, HSE06 missed the measured gap, mostly an edge of absorption, by 0.65 eV on average, and was usually too narrow.", "The remaining notes are on the crystal's structure and ground state.", "A real form can lie above another if it is made at high pressure or temperature. DFT can also misrank two forms, as r²SCAN puts rutile above anatase, and hcp Co above bcc.", "The gap in r²SCAN is typically 20 to 30% too narrow, by our tests."], "values": {"refractive_index_at_long_wavelengths": 1.5, "electronic_permittivity": 2.25, "refractive_index_at_589_nm": 1.51, "abbe_number": 75, "onset_of_direct_absorption_at_1_per_μm_eV": 8.82, "onset_above_band_gap_eV": 1.68, "onset_of_direct_absorption_at_10_per_μm_eV": 9.1, "direct_absorption_at_589_nm_per_μm": 0, "efficiency_of_an_ideal_solar_cell_0.5_μm_thick_by_direct_absorption_percent": 0.0}, "measured": ["Measured on KClO4 (Pnma): refractive index 1.4724 (at 589 nm, tabulated value at the sodium D line).", "Measured on KClO4 (orthorhombic, Pnma): refractive index 1.4737 (at 589 nm, single value).", "Measured on KClO4 (orthorhombic, Pnma): refractive index 1.4737."], "structure": {"cell": {"a": 7.459}, "sites": [["K", "4a", 0, 0, 0], ["Cl", "4b", 0.5, 0.5, 0.5], ["O", "16e", 0.3877, 0.3877, 0.3877]], "relaxed_in": "r²SCAN", "starting_structure": "a calculated one from the Materials Project"}, "ground_state": {"method": "r²SCAN", "program": "dft", "energy_above_hull_meV_per_atom": 86, "magnetic_order": "none"}, "notes_on_the_results": {"notes": ["Every transition is moved up by 1.10 eV, which makes the least direct gap 7.15 eV, as in HSE06. That is also its band gap, to within 0.02 eV.", "The transition across r²SCAN's least direct gap, at Γ, is forbidden or nearly so: its Kane energy 2|p|²/m is under 0.01 eV. The first transition at that point whose mean Kane energy is 1 eV or more lies 2.12 eV higher.", "Direct absorption that is under 1 per μm, but can still matter in a thick piece, begins at the least direct gap of 7.15 eV.", "Up to 14 eV, the mean ε₂, smoothed by 0.1 eV, has peaks of 3.4 at 9.9 eV, 2.6 at 11.6 eV and 4.1 at 13.1 eV.", "The remaining notes are on the crystal's structure and ground state.", "Another structure of this formula, a measured one (COD 9011079) in space group Pnma, lies 58 meV per atom below the crystal."]}, "run_times": {"this_property": ["HSE06 single point (6 atoms, 4×4×4 k-mesh): 7 s on 16 vCPUs (Intel Xeon).", "r²SCAN single point with independent-particle optics (6 atoms, 6×6×6 k-mesh, 44 bands, k·p interpolation between the k-points): 15 s on 4 vCPUs (Intel Xeon).", "r²SCAN single point with independent-particle optics (6 atoms, 6×6×6 k-mesh, 1 k-point for the optics, 15 empty bands): 7 s on 4 vCPUs (Intel Xeon).", "Together these used 3.3 vCPU-minutes."]}}